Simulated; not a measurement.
{"formula": "PtGeSe4", "space_group": "C2/m", "property": "effective masses", "method": {"name": "r²SCAN+rVV10 without spin–orbit coupling or phonons, as the bare bands' conductivity masses, averaged over each edge's carriers at 300 K", "program": "The DFT code and BoltzTraP2 26.3.1", "known_error": "In our tests against HSE06 with spin–orbit coupling, r²SCAN's mean masses were 8% off for the electrons of 12 semiconductors and 13% off for the holes of nine, which were mostly too light."}, "notes": ["The layers lie in the bc plane.", "A carrier's mass is the harmonic mean over directions.", "The distance to the next band is the least at one k-point, among the states within 0.1 eV of the edge.", "Spin–orbit coupling on its heavy atoms can change the masses markedly.", "Coordinates of k are in the reciprocal axes of the conventional cell."], "caution": "The crystal's structure or ground state is in some doubt; see the notes after the results.", "values": {"electron_mass_mₑ": 0.66, "electron_masses_by_direction_mₑ": {"along b": 0.55, "at 33° from c": 0.69, "at 33° from the normal to the bc plane": 0.79}, "electron_mass_within_layers_mₑ": 0.62, "electron_density_of_states_mass_mₑ": 2.4, "effective_density_of_conduction_states_at_300_K_per_cm3": 9.4e+19, "conduction_bottom_at": "zone-boundary point k = (0.5, 0.5, −0.5)", "distance_to_the_next_conduction_band_eV": 0.58, "hole_mass_mₑ": 0.48, "hole_masses_by_direction_mₑ": {"normal to the bc plane": 0.21, "along c": 1.2, "along b": 1.8}, "hole_mass_within_layers_mₑ": 1.4, "hole_density_of_states_mass_mₑ": 1.1, "effective_density_of_valence_states_at_300_K_per_cm3": 2.8e+19, "valence_top_at": "Γ", "distance_to_the_next_valence_band_eV": 0.45}, "structure": {"cell": {"a": 11.787, "b": 3.66, "c": 6.29, "beta": 100.46}, "sites": [["Pt", "2a", 0, 0, 0], ["Ge", "2d", 0, 0.5, 0.5], ["Se", "4i", 0.124, 0, 0.3679], ["Se", "4i", 0.382, 0, 0.1223]], "relaxed_in": "r²SCAN+rVV10", "starting_structure": "a calculated one from the Alexandria database"}, "ground_state": {"method": "r²SCAN+rVV10", "program": "dft", "energy_above_hull_meV_per_atom": 0, "magnetic_order": "none"}, "notes_on_the_results": {"notes": ["The remaining notes are on the crystal's structure and ground state.", "At its size, the gap in r²SCAN+rVV10 is typically 20 to 40% too narrow, by our tests, and can be under half the real one."]}, "run_times": {"this_property": ["r²SCAN+rVV10 single point with band energies, 2 runs (6 atoms, 200 k-points): 10 s (bands at 1 k-point) and 12 s (bands at 121 k-points) on 4 vCPUs (AMD EPYC).", "r²SCAN+rVV10 single point with band energies, 4 runs (6 atoms, 200 k-points): from 11 s (bands at 320 k-points) to 18 s (bands at 262 k-points) on 16 vCPUs (AMD EPYC), summing to 54 s.", "BoltzTraP2, band interpolation and Boltzmann transport (6 atoms, 3 bands, 649 irreducible k-points): 12 s on 4 vCPUs (AMD EPYC).", "Together these used 17 vCPU-minutes."]}}